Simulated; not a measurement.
{"formula": "K2PdSe2", "space_group": "Immm", "property": "surface energy and band edges", "of": {"face": "(0 1 0)", "termination": "Se, with K2Pd at 1.64 Å beneath it as cut"}, "method": {"name": "r²SCAN+rVV10 on a slab, with HSE06 for the band edges that are marked so", "program": "dft", "known_error": "In our tests on ten faces, ionisation energies were on average 0.4 eV off in HSE06 and 0.8 in r²SCAN, and up to 1.1 and 1.7 too low (MgO), and seven faces' affinities 0.3 and 0.4 eV off on average, and up to 0.9 and 1.2; the surface energy is untested."}, "notes": ["The band edges are the crystal's own, and leave out the face's states in the gap.", "The cut breaks 22.3 K–Se (3.35 Å) bonds per nm², for the two new faces together.", "The slab is bare and stoichiometric. A learned potential (PET-OMat) chose its cut and starting positions, from which r²SCAN+rVV10 relaxed it, with its middle held. A reconstruction may have been missed."], "caution": "The crystal's structure or ground state is in some doubt; see the notes after the results.", "structure": {"cell": {"a": 3.752, "b": 7.364, "c": 9.572}, "sites": [["K", "4i", 0, 0, 0.3033], ["Pd", "2b", 0, 0.5, 0.5], ["Se", "4g", 0, 0.2227, 0]], "relaxed_in": "r²SCAN+rVV10", "starting_structure": "a calculated one from the Materials Project", "slab": {"atoms": 30, "thickness_A": 22.1, "surface_cell": {"a": 3.75, "b": 9.57, "gamma": 90.0}}}, "values": {"surface_energy_J_per_m2": 0.61, "ionisation_energy_eV": 5.31, "electron_affinity_eV": 4.28, "ionisation_energy_hse06_eV": 5.69, "electron_affinity_hse06_eV": 4.03, "gap_at_face_eV": 0.24, "filled_surface_states_above_valence_top_eV": 0.8, "tensile_surface_stress_averaged_over_directions_N_per_m": -0.3, "outer_atoms_move_out_from_slab_middle_A": {"Se": -0.13}}, "ground_state": {"method": "r²SCAN+rVV10", "program": "dft", "energy_above_hull_meV_per_atom": 0, "magnetic_order": "none"}, "notes_on_the_results": {"notes": ["The remaining notes are on the crystal's structure and ground state.", "Learned potentials relaxed some other structures of this formula and put them higher, and DFT didn't calculate them, so one may still be lower.", "At its size, the gap in r²SCAN+rVV10 is typically 20 to 40% too narrow, by our tests, and can be under half the real one."]}, "run_times": {"this_property": ["The learned potential PET-OMat, first guess at the structure, which DFT may not use (5 atoms): 13 s on 4 vCPUs (Intel Xeon).", "The learned potential PET-OMat, screening and relaxations of candidate slabs, 3 runs (at most 128 atoms): from 25 s (1 face) to 88 s (13 faces) on 16 vCPUs (AMD EPYC), summing to 2.4 min.", "r²SCAN+rVV10 relaxation in a fixed cell, 6 runs (cell with vacuum): from 11 s (15 atoms, 15 k-points, 4 steps) to 33 s (30 atoms, 18 k-points, 5 steps) on 16 vCPUs (AMD EPYC), summing to 97 s.", "r²SCAN+rVV10 single point, 4 runs (cell with vacuum): from 12 s (15 atoms, 36 k-points) to 27 s (30 atoms, 24 k-points) on 16 vCPUs (AMD EPYC), summing to 65 s.", "r²SCAN+rVV10 single point, 8 runs: from 6 s (5 atoms, 108 k-points) to 37 s (25 atoms, 18 k-points, cell with vacuum) on 4 vCPUs (AMD EPYC), summing to 2.5 min.", "r²SCAN+rVV10 single point with band energies, 3 runs (cell with vacuum): from 24 s (25 atoms, 18 k-points, bands at 26 k-points) to 33 s (30 atoms, 24 k-points, bands at 21 k-points) on 16 vCPUs (AMD EPYC), summing to 83 s.", "r²SCAN+rVV10 single point with band energies, 2 runs (5 atoms, bands at 1 k-point): 7 s (81 k-points) and 8 s (135 k-points) on 4 vCPUs (AMD EPYC).", "HSE06 single point with band energies (5 atoms, 135 k-points, bands at 7 k-points): 18 s on 16 vCPUs (AMD EPYC).", "HSE06 single point, 3 runs (cell with vacuum): from 23 s (15 atoms, 8 k-points) to 64 s (20 atoms, 10 k-points) on 16 vCPUs (AMD EPYC), summing to 2.0 min.", "Together these used 2.5 vCPU-hours.", "These runs were for 3 cuts of its faces together."]}}